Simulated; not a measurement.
{"formula": "MnGa2TeO8", "space_group": "Cmmm", "property": "refractive index and optical absorption", "method": {"name": "r²SCAN+U by independent particles, moved to HSE06's gap, without excitons, local fields, phonons or spin–orbit coupling", "program": "dft", "known_error": "We have no test on magnets, and in our tests on 54 other crystals with direct gaps over 1.2 eV, it missed the refractive index measured below the gap by 3% on average."}, "notes": ["In a magnet one shift for all transitions is crude, and those within an ion's own shell, which colour many such crystals, are missing. If p, d or f levels of Te form a band edge, spin–orbit coupling mixes them, which can brighten a weak or forbidden transition, though not one that parity forbids, and can shrink the spread between polarisations.", "The onsets share the error of HSE06's gap. In our tests on 44 magnetic insulators of 3d metals, HSE06 missed the measured gap, mostly an edge of absorption, by 0.7 eV on average, and was usually too wide.", "The remaining notes are on the crystal's structure and ground state.", "In our tests on oxides, the gap in r²SCAN with a U missed measured ones by 0.5 eV on average, and was about as often too wide as too narrow.", "r²SCAN+U can choose the wrong magnetic order, or give one to a crystal that really has none."], "caution": "Some of these results are doubtful; see the notes after them.", "values": {"refractive_index_at_long_wavelengths": 2.15, "electronic_permittivity": 4.64, "refractive_index_at_589_nm": 2.24, "refractive_index_at_589_nm_by_polarisation": {"along a": 2.31, "along b": 2.09, "along c": 2.31}, "birefringence_at_long_wavelengths": 0.198, "birefringence_at_589_nm": 0.224, "abbe_number": 18, "onset_of_direct_absorption_at_1_per_μm_eV": 3.47, "onset_above_band_gap_eV": 0.5, "onset_of_direct_absorption_at_10_per_μm_eV": 4.13, "direct_absorption_at_589_nm_per_μm": 0, "efficiency_of_an_ideal_solar_cell_0.5_μm_thick_by_direct_absorption_percent": 2.1}, "structure": {"cell": {"a": 6.274, "b": 6.585, "c": 5.929}, "sites": [["Mn", "2a", 0, 0, 0], ["Ga", "4l", 0, 0.5, 0.2403], ["Te", "2d", 0, 0, 0.5], ["O", "4g", 0.2985, 0, 0], ["O", "4h", 0.3054, 0, 0.5], ["O", "8n", 0, 0.1883, 0.2505]], "relaxed_in": "r²SCAN+U (U = 1.7 eV on Mn)", "starting_structure": "a calculated one from the Alexandria database"}, "ground_state": {"method": "r²SCAN+U", "program": "dft", "energy_above_hull_meV_per_atom": 32, "magnetic_order": "antiferromagnetic"}, "notes_on_the_results": {"notes": ["Every transition is moved up by 1.27 eV, which makes the least direct gap 3.03 eV, as in HSE06. The band gap in HSE06 is 2.97 eV, and without phonons nothing is absorbed between the two.", "The transition across r²SCAN+U's least direct gap is forbidden or nearly so: its Kane energy 2|p|²/m is under 0.01 eV. The first transition at that point whose mean Kane energy is 1 eV or more lies 1.48 eV higher.", "Direct absorption that is under 1 per μm, but can still matter in a thick piece, begins at the least direct gap of 3.03 eV.", "Some polarisation reaches 1 per μm at 3.20 eV, and at 3.65 eV all of them do, a spread of 0.45 eV. By axis, it is first reached at 3.20 eV along a, 3.53 eV along b and 3.30 eV along c. In between, the strongest absorption falls back to 1.2 per μm, at 3.31 eV.", "Up to 10 eV, the mean ε₂, smoothed, has peaks of 4.7 at 5.1 eV and 5.1 at 6.4 eV.", "Sunlight (AM1.5G) offers 2.0 mA/cm² above the band gap of 2.97 eV, of which a film 500 nm thick on a mirror, with no reflection at its front, absorbs 0.9 by direct transitions. With only the radiative loss of a perfect absorber with that gap, a film's efficiency would be 2.1%.", "The order of its spins splits polarisations that the given structure makes alike, so the spread of the onsets is unsure, and the birefringence may owe something to that order."]}, "run_times": {"this_property": ["HSE06 single point with band energies (24 atoms, 36 k-points, bands at 7 k-points, spin-polarised): 72 s on 16 vCPUs (AMD EPYC).", "r²SCAN+U single point with independent-particle optics, 2 runs (24 atoms, 144 k-points, spin-polarised): 29 s (1 k-point for the optics, 42 empty bands) and 16 min (70 empty bands) on 16 vCPUs (AMD EPYC).", "Together these used 4.7 vCPU-hours."]}}